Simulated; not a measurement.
{"formula": "ZrPt5Si", "space_group": "P4/mmm", "property": "optical response and colour of a metal", "method": {"name": "r²SCAN", "program": "dft", "known_error": "In our tests on 21 metals, its reflectance near 633 nm missed the measured one by 4 percentage points in the median, but by 19 to 28 in copper, TiN and AuAl₂, and in an earlier test by 38 in VN."}, "notes": ["The spectrum is that of independent particles, without local fields or spin–orbit coupling. The free electrons' damping isn't calculated, but taken as 0.1 eV. The transitions between bands are smeared by 0.1 eV, and their lifetimes, which would smooth peaks and dips, are left out.", "A reflectance is a flat surface's at normal incidence, and the colour is that of its mirror reflection in daylight. They and ε are means over polarisations. The film is free-standing and has that mean ε, and the sunlight is AM1.5G. The sphere is far smaller than the wavelength, and a value for a range is a mean over photon energy.", "The lowest plasmon is taken as the first energy at which ε₁ rises through zero with an ε₂ under 2, or under 5 if that zero is sharp. The strongest peak of energy loss can lie far higher. Over 8 eV ε₁ often grazes zero, so the plasmon can be many eV wide, and another zero could have counted. Its energy hasn't been tested against measurement."], "structure": {"cell": {"a": 4.004, "c": 6.945}, "sites": [["Zr", "1a", 0, 0, 0], ["Pt", "1c", 0.5, 0.5, 0], ["Pt", "4i", 0, 0.5, 0.2909], ["Si", "1d", 0.5, 0.5, 0.5]], "relaxed_in": "r²SCAN", "starting_structure": "a guess, made by putting other elements into another crystal's structure, and relaxing or resizing it with learned potentials"}, "values": {"unscreened_plasma_energy_of_free_electrons_eV": 3.11, "least_unscreened_plasma_energy_over_polarisations_eV": 3.05, "polarisation_of_plasmon_and_onset": "none, as they are those of the mean ε", "lowest_plasmon_eV": 22.02, "interband_onset_eV": null, "reflectance_percent": {"450 nm": 62, "550 nm": 57, "633 nm": 59, "650 nm": 60}, "permittivity_at_633_nm": {"ε1": 12, "ε2": 37}, "interband_ε2": {"0.5 eV": 8.1, "0.75 eV": 12, "1 eV": 15, "1.25 eV": 19, "1.5 eV": 25, "2 eV": 35, "3 eV": 24, "5 eV": 11}, "colour_CIELAB": {"L*": 80, "a*": 2, "b*": -3, "C*": 4}, "sunlight_absorbed_by_an_opaque_piece_percent": 44, "daylight_through_a_10_nm_film_percent": 13, "width_of_hyperbolic_range_eV": 0.0, "absorption_of_a_small_sphere_in_water_um2_per_um3": {"400 to 700 nm": 7.8, "700 to 1350 nm": 2.0}, "mean_interband_ε2_from_800_to_2500_nm": 16}, "ground_state": {"method": "r²SCAN", "program": "dft", "energy_above_hull_meV_per_atom": 0, "magnetic_order": "none"}, "notes_on_the_results": {"notes": ["The free electrons' plasma energy is 3.11 eV (3.1 across c and 3.2 along c). The mean ε₁ first rises through zero at 0.50 eV, but with an ε₂ of 16 that is too damped to count as a plasmon. The lowest zero that is sharp, or has little loss, is the plasmon at 22.02 eV.", "Up to 8 eV, the mean ε₂ of the transitions between bands has a local peak of 41 at 1.8 eV. It is already over 1 at 0.3 eV, the lowest energy that is looked at, so no onset is given. A clear window, in which it stays under 1 just above the plasmon, is looked for only where the plasmon lies under 5 eV.", "At 633 nm, depending on the polarisation, it reflects 57% across c and 63% along c, a contrast of 5 points by the unrounded values.", "The absorption of a small sphere of it in water has no strong, clear peak between 0.5 and 5 eV, but rises to 47 μm² per μm³ by 5 eV. The sphere's plasmon needs ε₁ near −3.5 and a small ε₂.", "From 4.33 eV to 4.98 eV, ε₁ is negative for one polarisation and positive for another, and that is the widest of several such stretches. But to count as hyperbolic it has to be larger in size than ε₂ in both, and no such range is 0.05 eV wide. Within that stretch it comes nearest at 4.48 eV, where ε is −2.1 + 12i across c and 1.7 + 9.8i along c."]}, "run_times": {"this_property": ["r²SCAN single point with independent-particle optics (7 atoms, 512 k-points, 64 empty bands): 9.2 min on 4 vCPUs (AMD EPYC)."]}}